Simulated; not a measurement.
{"formula": "K3SnIrCl8", "space_group": "Pmn2_1", "property": "band gap", "method": {"name": "HSE06, without phonons or spin–orbit coupling, but for the values that name the coupling", "program": "dft", "known_error": "We have no test on such crystals, and in our tests on nine compounds of Pd, Pt or Ir without moments, none an oxide, fluoride or chloride, HSE06 missed the measured gap by 0.3 eV on average, either way."}, "notes": ["If this gap lies between the filled and the empty d levels of Ir, excitations within that shell can absorb light far below it.", "The change that spin–orbit coupling makes to the gap is from HSE06 made self-consistent with it.", "Coordinates of k are in the reciprocal axes of the conventional cell."], "values": {"band_gap_eV": 3.07, "gap_type": "direct", "valence_top_at": "zone-boundary point k = (0, 0.5, 0)", "conduction_bottom_at": "zone-boundary point k = (0, 0.5, 0)", "least_direct_gap_eV": 3.07, "band_gap_with_spin_orbit_eV": 2.91, "least_direct_gap_with_spin_orbit_eV": 2.91}, "structure": {"cell": {"a": 9.325, "b": 9.516, "c": 7.742}, "sites": [["K", "2a", 0, 0.1374, 0], ["K", "4b", 0.2401, 0.6247, 0.0766], ["Sn", "2a", 0, 0.9096, 0.4858], ["Ir", "2a", 0, 0.6919, 0.6665], ["Cl", "2a", 0, 0.1528, 0.5735], ["Cl", "2a", 0, 0.4709, 0.8307], ["Cl", "2a", 0, 0.5635, 0.4018], ["Cl", "2a", 0, 0.8158, 0.9288], ["Cl", "4b", 0.1946, 0.9352, 0.2868], ["Cl", "4b", 0.2539, 0.6889, 0.672]], "relaxed_in": "r²SCAN+rVV10", "starting_structure": "a calculated one from the Materials Project"}, "ground_state": {"method": "r²SCAN+rVV10", "program": "dft", "energy_above_hull_meV_per_atom": 45, "band_gap_eV": 2.0, "band_gap_with_spin_orbit_eV": 1.85, "magnetic_order": "none"}, "run_times": {"this_property": ["HSE06 single point with band energies (26 atoms, 3×3×3 k-mesh, bands at 7 k-points): 63 s on 32 vCPUs (AMD EPYC).", "HSE06 single point with band energies (26 atoms, 8 k-points, bands at 3 k-points): 54 s on 16 vCPUs (AMD EPYC).", "HSE06+SOC single point with band energies (26 atoms, 8 k-points, bands at 3 k-points): 5.7 min on 32 vCPUs (AMD EPYC).", "Together these used 3.8 vCPU-hours."]}}